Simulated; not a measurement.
{"formula": "RuO2", "space_group": "Pa-3", "property": "band gap", "method": {"name": "HSE06, without phonons or spin–orbit coupling", "program": "dft", "known_error": "In our one test on a magnet of a 4d or 5d metal HSE06's gap was about 2 eV wider than the measured one, and in 44 magnetic insulators of 3d metals it missed by 0.7 eV on average."}, "notes": ["HSE06's band edges were sought on its k-mesh, at points where the ground state's bands lie at or near their edges, and where its own levels pointed to a narrower gap. So a place that symmetry doesn't fix is usually taken from those bands, and is only rough.", "An atomic sphere holds only a third to three quarters of a 4d or 5d ion's spin.", "Coordinates of k are in the reciprocal axes of the conventional cell.", "The remaining notes are on the crystal's structure and ground state.", "A real form can lie above another if it is made at high pressure or temperature. DFT can also misrank two forms, as r²SCAN puts rutile above anatase, and hcp Co above bcc.", "Without a U, r²SCAN can turn an insulating oxide or halide with moments into a metal.", "r²SCAN can give a metal moments that are too large, or that the real one lacks, and can choose the wrong order."], "caution": "Some of these results are doubtful; see the notes after them.", "structure": {"cell": {"a": 4.848}, "sites": [["Ru", "4a", 0, 0, 0], ["O", "8c", 0.3503, 0.3503, 0.3503]], "relaxed_in": "r²SCAN", "starting_structure": "a calculated one from the Materials Project"}, "values": {"band_gap_eV": 0.86, "gap_type": "indirect", "valence_top_at": "near k = (0.5, 0.25, 0)", "conduction_bottom_at": "Γ", "least_direct_gap_eV": 1.42, "least_direct_gap_at": "near k = (0.33, 0.03, 0.15)", "sizes_of_the_largest_moments_within_atomic_spheres_μB": {"Ru": 1.07}}, "measured": ["Measured on RuO2 (P42/mnm): band gap 0 eV (a metal, no gap).", "Measured on RuO2 (rutile, P42/mnm): band gap 0 eV (metallic, no gap)."], "ground_state": {"method": "r²SCAN", "program": "dft", "energy_above_hull_meV_per_atom": 74, "band_gap_eV": 0.0, "magnetic_order": "antiferromagnetic"}, "notes_on_the_results": {"notes": ["HSE06 can hold up moments and open a false gap in a compound of a 4d or 5d metal that is really a metal, as many ruthenates and molybdates are.", "The structure was relaxed as a metal's, since r²SCAN leaves it no gap.", "The remaining notes are on the crystal's structure and ground state.", "The crystal lies 74 meV per atom above another structure of this formula, a measured one (COD 9007541) in space group P4_2/mnm.", "The ground state leaves out spin–orbit coupling, which is strong on Ru, and can change or remove the moments, and with them the order and any gap."]}, "run_times": {"this_property": ["HSE06 single point with band energies, 4 runs (12 atoms, 128 k-points, spin-polarised): from 3.9 min (bands at 9 k-points) to 13 min (bands at 15 k-points) on 16 vCPUs (AMD EPYC), summing to 36 min.", "PBEsol+U single point, 2 runs (12 atoms, 3×3×3 k-mesh, spin-polarised): 6 s each on 4 vCPUs.", "PBEsol+U search for the lowest filling of the orbitals (12 atoms, 3×3×3 k-mesh, spin-polarised, light settings): 32 s on 4 vCPUs (AMD EPYC).", "Together these used 9.6 vCPU-hours."]}}